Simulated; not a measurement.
{"formula": "Y3MgAu2", "space_group": "P4/mmm", "property": "electric field gradients and quadrupole couplings", "method": {"name": "r²SCAN", "program": "dft", "known_error": "These runs use's own PAW data, which differ from the ground state's."}, "notes": ["The gradients are for atoms at rest. Vzz is the tensor's principal value of largest size. A coupling is the size of eQVzz/h, for the isotope's tabulated quadrupole moment Q (Stone, IAEA, INDC(NDS)-0833, 2021). A site's number counts its element's sites in the structure's order.", "Spin–orbit coupling is left out, which can move the gradients at and beside Au. In our tests it moved some heavy elements' by next to nothing, and Bi's in Bi₂Se₃ by over half."], "caution": "Some of these results are doubtful; see the notes after them.", "structure": {"cell": {"a": 3.624, "c": 11.254}, "sites": [["Y", "1a", 0, 0, 0], ["Y", "2g", 0, 0, 0.3116], ["Mg", "1d", 0.5, 0.5, 0.5], ["Au", "2h", 0.5, 0.5, 0.1663]], "relaxed_in": "r²SCAN", "starting_structure": "a calculated one from the Alexandria database"}, "values": {"sites": {"Y1": {"Vzz_1e21_V_per_m2": -0.66, "asymmetry": 0.0}, "Y2": {"Vzz_1e21_V_per_m2": 0.73, "asymmetry": 0.0}, "Mg": {"Vzz_1e21_V_per_m2": 0.29, "asymmetry": 0.0, "isotope": "25Mg", "quadrupole_coupling_size_MHz": 1.39, "highest_NQR_line_MHz": 0.418}, "Au": {"Vzz_1e21_V_per_m2": -5.77, "asymmetry": 0.0, "Vzz_axis": "along c", "isotope": "197Au", "quadrupole_coupling_size_MHz": 76.4, "highest_NQR_line_MHz": 38.2}}}, "ground_state": {"method": "r²SCAN", "program": "dft", "energy_above_hull_meV_per_atom": 74, "magnetic_order": "none"}, "notes_on_the_results": {"notes": ["By Löwdin's projections in the DFT code, Au's d orbitals hold 9.59 electrons, and dxy + dx²−y² − (dxz + dyz)/2 − dz² is 0.00, with z along the axis of Vzz. These counts move charge from anions to cations, so they compare only between sites with like neighbours, and to about 0.03 electron. A positive imbalance makes Vzz more positive, but uneven p orbitals, which aren't counted, often outweigh it.", "The gradient at Au is less sure than the known error says. Those of linear gold(I) were 11 to 38% too small, and those of square-planar gold(III) up to 1.9 mm/s off, most of all where the measured one is near zero.", "At Y1, Y2 and Mg, a coarser mesh of k-points may change the gradient by up to a quarter, or by 0.04 × 10²¹ V/m² where it is small."]}, "run_times": {"this_property": ["r²SCAN single point with electric field gradients (6 atoms, 2,560 k-points): 60 s on 4 vCPUs (Intel Xeon).", "r²SCAN single point with electric field gradients on a coarser k-mesh as a check (6 atoms, 1,296 k-points): 30 s on 4 vCPUs (Intel Xeon).", "r²SCAN single point (6 atoms, 588 k-points): 16 s on 4 vCPUs (AMD EPYC).", "Together these used 7.1 vCPU-minutes."]}}